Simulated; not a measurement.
{"formula": "V2CSb", "space_group": "R-3m", "property": "magnetocrystalline anisotropy and orbital moments", "method": {"name": "r²SCAN with spin–orbit coupling, in the projected form, by second variation, summed by tetrahedra", "program": "dft", "known_error": "On 20 ferromagnetic metals in our tests, given their measured structures and orders, it had the measured easy direction for 16 and the anisotropy constant within a factor of two for 10, but another order can reverse its sign. r²SCAN has no unique form for spins that can tilt. On 60 random magnets with small cells, in the DFT code but with smearing, older PAW data and coarser k-meshes, the spin–orbit part in its multicollinear form, which we trust less, differed from the projected form's by a median of 21%, and had the other sign for 6. In the projected form, second variation came within 10% of self-consistent runs for 56 of the 58 of those that had both."}, "notes": ["In the calculated order, spins are opposed in all of the V–V pairs at 2.63 Å and in none at 3.16 Å. The real crystal's pattern can be another.", "The anisotropy is for 0 K, and includes the dipolar energy. We haven't tested the orbital moments against measurements.", "The remaining notes are on the crystal's structure and ground state.", "r²SCAN can give a metal moments that are too large, or that the real one lacks, and can choose the wrong order."], "structure": {"cell": {"a": 3.164, "c": 19.078}, "sites": [["V", "6c", 0, 0, 0.2836], ["C", "3a", 0, 0, 0], ["Sb", "3b", 0, 0, 0.5]], "relaxed_in": "r²SCAN", "starting_structure": "a calculated one from the Alexandria database"}, "values": {"anisotropy_constant_MJ_per_m3": 0.66, "anisotropy_energy_meV_per_magnetic_atom": 0.11, "easy_axis": "c", "direction_is_clear_of_the_k_point_error": true, "orbital_moments_μB": {"spins along c": {"V": -0.01, "Sb": -0.004}, "spins along a": {"V": -0.01, "Sb": -0.001}}}, "ground_state": {"method": "r²SCAN", "program": "dft", "energy_above_hull_meV_per_atom": 96, "magnetic_order": "antiferromagnetic"}, "notes_on_the_results": {"notes": ["Spin–orbit coupling is added to the collinear state by second variation. In r²SCAN the spin moments within atomic spheres are V ±0.70 μB.", "The easy axis is c. Spins at right angles to it, along a, cost 0.113 meV per magnetic atom more, so K = 0.66 MJ/m³, to within about 0.01 from the k-points and how they are summed.", "In meV per magnetic atom, the energy along a less that along c is made of +0.119 from spin–orbit coupling in second variation with smearing, +0.003 from removing the smearing and −0.010 from the dipolar fields between the atoms (without a sample's shape). Half the change in each element's spin–orbit energy is V +0.010, C +0.000, Sb +0.107. That splits what two elements cause together equally between them, and would add up to the first part if second order were exact.", "Orbital moments are means over a site's atoms, projected on orthogonalised (Löwdin) atomic orbitals, in second variation, and positive where parallel to the atom's spin.", "The dipolar part is summed over the spin density of the run without spin–orbit coupling. It leaves out each atom's field on itself, taking an atom to be all the points that lie nearest to it. With touching spheres as the atoms, it would be −0.008 meV per magnetic atom, in place of −0.010.", "In its projected form, r²SCAN sees the spin density only along the direction that is being tested, so a tilt of the spins away from that direction has no exchange field.", "The finest k-mesh has 2,888 points. The directions' energies are summed on it by tetrahedra, which have no smearing but converge more slowly with the k-mesh. The density, the spin and orbital moments and the elements' shares have a Gaussian smearing of 0.1 eV. The PAW data and the cutoff, of 429 eV, are the defaults of the DFT code."]}, "run_times": {"this_property": ["r²SCAN single point (8 atoms, 361 k-points, spin-polarised): 8 s on 4 vCPUs (Intel Xeon).", "NumPy and SciPy, dipolar sum over the spin density: 3 s on 4 vCPUs (Intel Xeon).", "r²SCAN single point with force-theorem magnetic anisotropy, continued from the converged state, 2 runs (8 atoms, 361 k-points, spin-polarised): 30 s and 1.8 min (2,888-point k-mesh for the non-self-consistent bands) on 4 vCPUs (Intel Xeon).", "Together these used 10 vCPU-minutes."]}}